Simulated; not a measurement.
{"formula": "MgTa5Ru6", "space_group": "Immm", "property": "magnetic moments under pressure", "method": {"name": "r²SCAN, from cells of slightly less and more volume with the shape and atoms relaxed, at 0 K", "program": "dft", "known_error": "In our tests of r²SCAN on three strongly magnetic metals, the net moment's fall with pressure was within 12% of the measured one in two of them, but three times too small in YFe₂, and in 29 crystals whose d ln m/d ln V was 1 or more, another meta-GGA found no magnetic order in half, and typically differed by a factor of two in the rest."}, "notes": ["The values leave out spin–orbit coupling."], "caution": "Some of these results are doubtful; see the notes after them.", "values": {"log_moment_slope_with_log_volume": 19.5, "hydrostatic_bulk_modulus_GPa": 241}, "structure": {"cell": {"a": 4.448, "b": 6.274, "c": 13.319}, "sites": [["Mg", "2a", 0, 0, 0], ["Ta", "2d", 0.5, 0, 0.5], ["Ta", "4i", 0, 0, 0.335], ["Ta", "4j", 0.5, 0, 0.1654], ["Ru", "4h", 0, 0.249, 0.5], ["Ru", "8l", 0, 0.25, 0.1681]], "relaxed_in": "r²SCAN", "starting_structure": "a calculated one from the Alexandria database"}, "ground_state": {"method": "r²SCAN", "program": "dft", "energy_above_hull_meV_per_atom": 39, "magnetic_order": "ferromagnetic", "kind_of_order_is_decided_in_this_method": false}, "notes_on_the_results": {"notes": ["With 2% less and more volume (steps of 0.02 in ln V), and the shape and atoms relaxed, in the same magnetic order, the pressure changes by +5.04 and −4.59 GPa, which is a bulk modulus of 241 GPa. Each 1% of volume changes a by 0.36%, b by 0.29% and c by 0.35%.", "The integral of the spin density's size, which is 0.09 μB per atom, changes by −46.31% when squeezed and by +31.63% when stretched, so d ln m/d ln V is 19.49. The net moment changes by −0.365 and +0.222 μB per formula unit.", "Its elastic constants didn't settle whether the structure is mechanically stable, and these results are for it with its symmetry kept.", "The remaining notes are on the crystal's structure and ground state.", "The magnetic order is undecided, since the lowest states are too close to rank with confidence. DFT often gives a metal weak moments that the real one lacks, so this one's may not be real."]}, "run_times": {"this_property": ["r²SCAN relaxation in a fixed cell, 8 runs (12 atoms, 480 k-points, spin-polarised): from 34 s (4 steps) to 3.5 min (5 steps) on 16 vCPUs, summing to 12 min."]}}